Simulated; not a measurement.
{"formula": "TaNb14Rh", "space_group": "P4/mmm", "property": "electric field gradients and quadrupole couplings", "method": {"name": "r²SCAN", "program": "dft", "known_error": "In our tests on 74 crystals, 83 quadrupole couplings of various elements lay typically 10% from the measured ones, and within 25% four times in five, though small ones can be far off."}, "notes": ["Spin–orbit coupling is left out, which can move the gradients at and beside Ta. In our tests it moved some heavy elements' by next to nothing, and Bi's in Bi₂Se₃ by over half."], "caution": "Some of these results are doubtful; see the notes after them.", "structure": {"cell": {"a": 6.567, "c": 6.558}, "sites": [["Ta", "1a", 0, 0, 0], ["Nb", "1b", 0, 0, 0.5], ["Nb", "1d", 0.5, 0.5, 0.5], ["Nb", "2e", 0, 0.5, 0.5], ["Nb", "2f", 0, 0.5, 0], ["Nb", "8r", 0.2518, 0.2518, 0.2486], ["Rh", "1c", 0.5, 0.5, 0]], "relaxed_in": "r²SCAN", "starting_structure": "a guess, made by putting other elements into another crystal's structure, and relaxing or resizing it with learned potentials"}, "values": {"sites": null}, "ground_state": {"method": "r²SCAN", "program": "dft", "energy_above_hull_meV_per_atom": 1, "magnetic_order": "none"}, "notes_on_the_results": {"notes": ["The gradients are for atoms at rest. Vzz is the tensor's principal value of largest size, in 10²¹ V/m², and η its asymmetry. C_Q is the size of eQVzz/h, for ⁹³Nb, which has spin 9/2 and Q = −320 mb (Stone, IAEA, INDC(NDS)-0833, 2021). A site's number counts its element's sites in the structure's order. None is given as a value, since a gradient at Nb didn't settle.", "At Nb1, Vzz = −0.67 along c and η = 0, so ⁹³Nb has C_Q = 5.21 MHz and its highest NQR line at 0.868 MHz. A coarser mesh of k-points changes it by 17%.", "At Nb2, Vzz = +7.17 along c and η = 0, so ⁹³Nb has C_Q = 55.5 MHz and its highest NQR line at 9.25 MHz.", "The gradient at Nb3 didn't settle, since its Vzz of about −0.73 changes by 0.25 on a coarser mesh of k-points.", "At Nb4, Vzz = +7.69 at right angles to c and η = 0.17, so ⁹³Nb has C_Q = 59.5 MHz and its highest NQR line at 9.90 MHz. A coarser mesh of k-points changes it by 7%.", "At Nb5, Vzz = −1.42 along its bonds to Nb and Rh and η = 0.46, so ⁹³Nb has C_Q = 11.0 MHz and its highest NQR line at 1.80 MHz. A coarser mesh of k-points changes it by 15%.", "By Löwdin's projections, Nb2's d orbitals hold 4.43 electrons, and dxy + dx²−y² − (dxz + dyz)/2 − dz² is +0.02, with z along the axis of Vzz; Nb4's d orbitals hold 4.41 electrons, and dxy + dx²−y² − (dxz + dyz)/2 − dz² is 0.00, with z along the axis of Vzz; Nb5's d orbitals hold 4.32 electrons, and dxy + dx²−y² − (dxz + dyz)/2 − dz² is +0.12, with z along the axis of Vzz. These counts move charge from anions to cations, so they compare only between sites with like neighbours, and to about 0.03 electron. A positive imbalance makes Vzz more positive, but uneven p orbitals, which aren't counted, often outweigh it.", "Vzz at other sites: Ta −0.26, Rh +0.15. Vzz at Ta and Rh is unsure, since it changes much with the k-points.", "At another element's site that isn't called unsure, a coarser mesh of k-points may change the gradient by up to a quarter, or by 0.04 × 10²¹ V/m² where it is small."]}, "run_times": {"this_property": ["r²SCAN single point with electric field gradients (16 atoms, 686 k-points): 13 s on 16 vCPUs (AMD EPYC).", "r²SCAN single point with electric field gradients (16 atoms, 320 k-points): 24 s on 4 vCPUs (AMD EPYC).", "r²SCAN single point (16 atoms, 686 k-points): 22 s on 16 vCPUs (AMD EPYC).", "Together these used 11 vCPU-minutes."]}}